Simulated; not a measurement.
{"formula": "LaCo3Cu2", "space_group": "P6/mmm", "property": "altermagnetism and spin splitting", "method": {"name": "r²SCAN", "program": "dft", "known_error": "Its classing of a given order agreed with a second analysis for all 137 antiferromagnets in our tests, so it is as sure as the calculated order and structure."}, "notes": ["The remaining notes are on the crystal's structure and ground state.", "r²SCAN puts the magnetic metals Cr, Fe and Co too low in energy beside many of their compounds, so one that has been made can seem unstable, most of all where that element is among its competing phases.", "r²SCAN can give a metal moments that are too large, or that the real one lacks, and can choose the wrong order."], "values": {"is_altermagnet": false, "largest_spin_moment_within_a_sphere_μB": 1.72}, "structure": {"cell": {"a": 5.004, "c": 4.129}, "sites": [["La", "1a", 0, 0, 0], ["Co", "3g", 0.5, 0, 0.5], ["Cu", "2c", "1/3", "2/3", 0]], "relaxed_in": "r²SCAN", "starting_structure": "a calculated one from the Alexandria database"}, "ground_state": {"method": "r²SCAN", "program": "dft", "energy_above_hull_meV_per_atom": 58, "magnetic_order": "antiferromagnetic"}, "notes_on_the_results": {"notes": ["In the calculated order, spins are parallel out to 2.50 Å, and opposed in all of the Co–Co pairs at 4.13 Å and in none at 4.33 Å. The real crystal's pattern can be another.", "It isn't an altermagnet, since a translation takes one spin's atoms to the other's, which makes the two spins' bands the same at every k-point. None of the orders that were searched is one."]}}